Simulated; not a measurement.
{"guest": "Ir", "face": "NbSi₂(10-12)", "about": "Ir in place of Si, from the face inwards. That bears on whether it gathers at the face of a growing film of NbSi2, or is buried in it. The face was cut from the crystal with a = 4.81, c = 6.61 Å, with Si outermost.", "method": "Plane-wave PAW DFT in VASP 6.6.1, with its usual datasets at 450 eV. rev-vdW-DF2 made the structures, from the proposals of the learned potential PET-MAD. RPBE, BEEF-vdW and r²SCAN+rVV10 are single points on those, with all lengths scaled to each one's own lattice. The face is an ideal one, in a small cell with no other defect, and energies are electronic unless they say otherwise. The slab is Nb24Si52, 10.2 Å thick with its lowest 24 atoms held, in a cell of 1.02 nm² by 23.9 Å. Its k-mesh is 2×2 shifted for structures and 4×3 shifted for energies, which are extrapolated from a Gaussian smearing of 0.2 eV, and have a dipole correction. The slab's runs have no spin, and each state was tested for a magnet from one start in rev-vdW-DF2. As the clean slab relaxed, an atom moved by 0.39 Å from the ideal cut. Against rev-vdW-DF2's, lengths are +0.5% in RPBE, +0.0% in BEEF-vdW, -0.4% in r²SCAN+rVV10. The guest is counted from solid Ir, and the atom that it replaces from solid Si, which needn't be in equilibrium with this compound.", "search": "One Si atom was replaced in each of 4 of its planes. At each site, PET-MAD relaxed 32 starts up to 1.5 Å off the site, and DFT the lowest one or two that stayed within 2.4 Å of it and left the other atoms on theirs. Any structure in which whole planes of the film had slid was set aside, even if lower, since these values are for the unfaulted film. The guest may be lower between the atoms, on top of the face, or where a neighbour has filled the site, none of which is sought here, and nor is any barrier.", "known_errors": ["Our check against measurements, mostly quoted ones, had only lone atoms in pure metals, with no halogen and only two on a lattice site. It added the interstitials' zero-point energies. For the deepest H's energy against the enthalpy of solution in the bulk, in 14 cases (H), rev-vdW-DF2 was off by a mean 0.11 eV (24% of their mean size), and by 21% in the changes between them, which met our mark. The first figure is 42% in RPBE, 52% in BEEF-vdW and 23% in r²SCAN+rVV10. For the face's state against the deepest, beside the enthalpy of segregation, in 15 cases (C, S, Si and H), rev-vdW-DF2 was off by a mean 0.29 eV (23% of their mean size), and by 56% in the changes between them, which missed our mark. The first figure is 25% in RPBE, 25% in BEEF-vdW and 30% in r²SCAN+rVV10. Those on a lattice site were off by 0.70 eV (50%) and 0.75 eV (79%), against measurements that we had marked beforehand as weak.", "In random samples, the differences between a case's states and tops moved by a mean 0.01 eV (1% of their mean size) and at most 0.10 eV, in 174 cases, with two more k-points each way in rev-vdW-DF2. Lone atoms' formation energies then moved by a mean 0.01 eV (1% of their mean size) and at most 0.14 eV, in 171 cases. The Bader charges' grid wasn't tested.", "Our DFT code, a second code with its own datasets, differed on the energies between states and tops by a mean 0.02 eV (1% of their mean size) and at most 0.14 eV, in 122 cases, and in r²SCAN+rVV10 by a mean 0.02 eV (1% of their mean size) and at most 0.15 eV, in 122 cases. It didn't repeat the formation energies.", "On lattice sites, a larger slab moved those differences in rev-vdW-DF2 by a mean 0.11 eV (13% of their mean size) and at most 0.53 eV, in 18 cases, and the formation energies by a mean 0.09 eV (5% of their mean size) and at most 0.59 eV, in 20 cases.", "Between the atoms, a larger slab moved those differences in rev-vdW-DF2 by a mean 0.08 eV (4% of their mean size) and at most 0.37 eV, in 9 cases, and the formation energies by a mean 0.05 eV (4% of their mean size) and at most 0.20 eV, in 9 cases.", "With three times the starts, on the same potential, 1 of 119 states and 1 of 15 tops were new or over 0.05 eV lower."], "sites": [{"site_under_the_outermost_atoms_Å": 0.0, "the_guest_lies": "beside or over the vacancy, rather than in it", "formation_energy_eV": {"rev-vdW-DF2": 1.49, "RPBE": 1.21, "BEEF-vdW": 1.26, "r²SCAN+rVV10": 1.48, "range": "0.28 eV, 21% of their mean size", "signs": "agree"}, "energy_over_that_at_4.1_Å_eV": {"rev-vdW-DF2": 0.04, "RPBE": -0.16, "BEEF-vdW": -0.2, "r²SCAN+rVV10": -0.06, "range": "0.24 eV, 209% of their mean size", "signs": "differ"}, "in_rev-vdW-DF2": {"move_off_the_site_Å": 1.42, "height_over_the_clean_face's_outermost_atoms_Å": 0.07, "nearest_neighbours_Å": {"Si": [2.29, 2.31], "Nb": [2.6, 2.67]}, "bader_charge_e": -1.49, "largest_move_of_a_film_atom_Å": 0.42, "it_and_its_neighbours_Å": "Ir 0.00 0.00 0.07; Si -0.37 0.19 -2.18; Si -0.19 -2.29 -0.17; Nb 2.09 -0.91 -1.18; Nb -1.52 2.04 -0.73"}}, {"site_under_the_outermost_atoms_Å": 0.4, "the_guest_lies": "in the site", "formation_energy_eV": {"rev-vdW-DF2": 1.16, "RPBE": 0.93, "BEEF-vdW": 0.91, "r²SCAN+rVV10": 1.13, "range": "0.25 eV, 24% of their mean size", "signs": "agree"}, "energy_over_that_at_4.1_Å_eV": {"rev-vdW-DF2": -0.29, "RPBE": -0.45, "BEEF-vdW": -0.56, "r²SCAN+rVV10": -0.41, "range": "0.27 eV, 63% of their mean size", "signs": "agree"}, "in_rev-vdW-DF2": {"move_off_the_site_Å": 0.24, "height_over_the_clean_face's_outermost_atoms_Å": -0.28, "nearest_neighbours_Å": {"Si": [2.48, 2.48, 2.68], "Nb": [2.63, 2.75, 2.89]}, "bader_charge_e": -1.14, "largest_move_of_a_film_atom_Å": 0.61, "it_and_its_neighbours_Å": "Ir 0.00 0.00 -0.28; Si 1.03 -2.25 -0.40; Si 1.03 -0.69 -2.43; Nb -1.41 -1.79 -1.58; Si -0.14 2.16 -1.87; Nb 2.28 1.22 -1.21; Nb -2.49 1.17 -1.15"}}, {"site_under_the_outermost_atoms_Å": 1.9, "the_guest_lies": "in the site", "formation_energy_eV": {"rev-vdW-DF2": 0.86, "RPBE": 0.81, "BEEF-vdW": 0.88, "r²SCAN+rVV10": 0.94, "range": "0.13 eV, 15% of their mean size", "signs": "agree"}, "energy_over_that_at_4.1_Å_eV": {"rev-vdW-DF2": -0.58, "RPBE": -0.56, "BEEF-vdW": -0.58, "r²SCAN+rVV10": -0.59, "range": "0.03 eV, 5% of their mean size", "signs": "agree"}, "in_rev-vdW-DF2": {"move_off_the_site_Å": 0.11, "height_over_the_clean_face's_outermost_atoms_Å": -1.82, "nearest_neighbours_Å": {"Si": [2.5, 2.53, 2.65, 2.78, 2.87], "Nb": [2.62, 2.65, 2.69, 2.75, 2.91]}, "bader_charge_e": -1.27, "largest_move_of_a_film_atom_Å": 0.17, "it_and_its_neighbours_Å": "Ir 0.00 0.00 -1.82; Si 1.14 1.16 0.08; Si 0.04 -2.11 -0.42; Nb -1.26 2.00 -0.69; Nb 2.35 -1.01 -1.14; Si -1.18 -1.87 -3.27; Nb -2.42 -1.01 -1.20; Nb 1.16 -0.82 -4.18; Si 2.29 1.19 -2.85; Si -2.41 1.15 -2.88; Nb -0.05 2.22 -3.70"}}, {"site_under_the_outermost_atoms_Å": 4.1, "the_guest_lies": "in the site", "formation_energy_eV": {"rev-vdW-DF2": 1.45, "RPBE": 1.37, "BEEF-vdW": 1.46, "r²SCAN+rVV10": 1.54, "range": "0.17 eV, 12% of their mean size", "signs": "agree"}, "in_rev-vdW-DF2": {"move_off_the_site_Å": 0.17, "height_over_the_clean_face's_outermost_atoms_Å": -3.96, "nearest_neighbours_Å": {"Si": [2.49, 2.64, 2.64, 2.67, 2.8], "Nb": [2.64, 2.71, 2.81, 2.82, 2.83]}, "bader_charge_e": -1.23, "largest_move_of_a_film_atom_Å": 0.23, "it_and_its_neighbours_Å": "Ir 0.00 0.00 -3.96; Si 0.00 2.39 -3.24; Nb -0.08 0.28 -1.34; Si -0.12 -2.19 -2.50; Si 1.13 -1.86 -5.46; Si 2.25 1.01 -4.97; Nb 2.36 -1.14 -3.27; Si -2.43 1.01 -4.93; Nb -1.25 -0.90 -6.31; Nb -2.48 -1.15 -3.27; Nb -0.03 2.10 -5.86"}}], "run_times": ["rev-vdW-DF2 single points on a crystal at several volumes in VASP, 3 runs (1 to 9 atoms): 359 to 774 s each on 16 vCPUs (AMD EPYC).", "RPBE single points on a crystal at several volumes in VASP, 3 runs (1 to 9 atoms): 23 to 153 s each on 16 vCPUs (AMD EPYC).", "BEEF-vdW single points on a crystal at several volumes in VASP, 3 runs (1 to 9 atoms): 226 to 795 s each on 16 vCPUs (AMD EPYC, Intel Xeon).", "r²SCAN+rVV10 single points on a crystal at several volumes in VASP, 3 runs (1 to 9 atoms): 80 to 637 s each on 16 vCPUs (AMD EPYC).", "a search with the learned potential PET-MAD, 5 runs (76 atoms): 61 to 94 s each on 16 vCPUs (AMD EPYC).", "rev-vdW-DF2 relaxation of a slab in VASP, with the learned potential PET-MAD choosing the steps, 9 runs (76 atoms): 594 to 1,212 s each on 16 vCPUs (AMD EPYC, Intel Xeon).", "rev-vdW-DF2 single point on a slab in VASP, with Bader's charges by critic2, 6 runs (76 atoms): 550 to 904 s each on 16 vCPUs (AMD EPYC, Intel Xeon).", "RPBE, BEEF-vdW and r²SCAN+rVV10 single points on a slab in VASP, 5 runs (76 atoms): 3,463 to 5,839 s each on 16 vCPUs (AMD EPYC).", "rev-vdW-DF2 test for spin in VASP, 5 runs (76 atoms): 903 to 1,585 s each on 16 vCPUs (AMD EPYC, Intel Xeon)."]}